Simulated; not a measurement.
{"formula": "MgSiO3", "space_group": "R-3", "property": "point defect", "of": {"defect": "interstitial O"}, "method": {"name": "HSE06 supercell at one k-point, with the atoms held where r²SCAN left them after a search in PBEsol, and corrected for its size", "program": "VASP 6.6.1, with our DFT code for the band gap and the permittivities, and pydefect 0.10.1 for the correction"}, "notes": ["Charges from +2 to −2 were calculated, in a supercell of 80 atoms whose images lie 9.5 Å apart. There, at one mean-value k-point, away from Γ, VASP relaxed 18 defect structures with PBEsol, and then, with r²SCAN, the best at each charge that the defect held. A relaxation stops, often at its first step in the second functional, once it is predicted to gain under 4 meV more in the first or 8 meV in the second, and that gain is counted. One that runs out of steps may have up to 50 meV left. The size correction (after Kumagai and Oba) uses a static permittivity of 9.2 to 9.3 by axis.", "Each charge's spin was chosen at a k-point that splits degenerate levels, and in PBEsol unless another came close there, so a higher one may be the true one. Only its likeliest places were calculated, so a lower one may have been missed. Only the nearest neighbours are listed, so longer bonds may be left out.", "The remaining notes are on the crystal's structure and ground state.", "The gap in r²SCAN is typically 20 to 30% too narrow, by our tests."], "caution": "Some of these results are doubtful; see the notes after them.", "values": {"host_band_gap_eV": 8.13, "stable_charges": [1, 0, -2], "further_charges_may_be_stable": true, "transition_levels": [{"charges": "+1/0", "above_valence_band_eV": 1.29, "below_conduction_band_eV": 6.85}, {"charges": "0/-2", "above_valence_band_eV": 4.86, "below_conduction_band_eV": 3.27}]}, "structure": {"cell": {"a": 4.731, "c": 13.562}, "sites": [["Mg", "6c", 0, 0, 0.1404], ["Si", "6c", 0, 0, 0.3422], ["O", "18f", 0.0113, 0.3807, 0.9264]], "relaxed_in": "r²SCAN", "starting_structure": "a calculated one from the Materials Project"}, "ground_state": {"method": "r²SCAN", "program": "our DFT code", "energy_above_hull_meV_per_atom": 109, "magnetic_order": "none"}, "notes_on_the_results": {"notes": ["VASP then ran HSE06 on five of the defect's structures and on the perfect cell, with the atoms held. Those are the states that were stable in r²SCAN or might become so, and the hybrid hasn't tested any other charge. The valence-band top is the perfect cell's highest level, moved by r²SCAN's step from its k-point to the true top, and the gap of 8.1 eV is HSE06's by our DFT code.", "The study in r²SCAN has these doubts. At a charge of +2, but for the move of the valence-band top to HSE06's, holes are bound hardly more deeply than in the perfect crystal, if at all, and may lie on the host. So that charge isn't counted. Whether a charge more positive than +1 is stable isn't known, since that turns on an energy that this method can't give. The hybrid ran only on its structures, so a level beside a charge of +2 isn't settled here either.", "As the Fermi level rises through the gap, the defect's charge goes from +1 to 0, then −2. (+1/0) lies 1.29 eV above the valence-band top and 6.85 eV below the conduction-band bottom. (0/−2) lies 4.86 eV above the valence-band top and 3.27 eV below the conduction-band bottom. It takes more than one electron at once (negative U), and there the charge −1 lies 0.45 eV higher.", "Counting from the valence-band top, the study from r²SCAN's energies, in the same gap, has (+2/+1) at 0.22 eV; (+1/0) at 1.52 eV; (0/−2) at 4.84 eV. Not all of that study's levels are settled.", "At a charge of −2, it has 2 Si at 1.81 Å, 2 Mg at 1.96 to 2.01 Å and 1 O at 2.16 Å, and one O atom has moved 1.0 Å away from it. At a charge of 0, it has 1 O at 1.45 Å and 1 Si at 1.68 Å. At a charge of +1, with one unpaired electron and 68% of the atoms' spin on two O, it has 1 O at 1.36 Å.", "At a charge of 0, HSE06 leaves a force of 1.5 eV/Å, net of any in the perfect cell, on an atom, so that state might gain up to some tenths of an eV by relaxing.", "HSE06 often makes so wide a gap too narrow, by a few tenths of an eV or, in the widest, by over 2 eV, so levels may lie further from one edge or both than is given, and one just inside the true gap may be missed.", "The remaining notes are on the crystal's structure and ground state.", "The crystal lies 109 meV per atom above another structure of this formula, a measured one (COD 1548551) in space group P2_1/c."], "on_the_method": {"known_error": "This sort of defect wasn't checked systematically, but donors' levels deeper than 0.1 eV were 0.3 eV from measured ones on average, and anion vacancies' 0.5 eV."}}, "run_times": {"this_property": ["Our DFT code, r²SCAN single point (10 atoms, 100 k-points): 5 s on 4 vCPUs (AMD EPYC).", "Our DFT code, HSE06 single point with band energies (10 atoms, 4×4×4 k-mesh, bands at 1 k-point): 11 s on 16 vCPUs (AMD EPYC).", "Our DFT code, r²SCAN single point with band energies (10 atoms, 6×6×6 k-mesh, bands at 4 k-points): 7 s on 4 vCPUs (AMD EPYC).", "Our DFT code, r²SCAN DFPT Γ-point phonons, permittivity and Born charges with their ground state (10 atoms, 100 k-points, further k-points of its own for the field's response): 11 s on 16 vCPUs (AMD EPYC).", "pydefect, finite-size charge corrections, 19 runs: 2 to 3 s each on 4 vCPUs (AMD EPYC), summing to 39 s.", "Its runs, timed or not, include those on the perfect crystal, and the semilocal search for the defect's structures."]}}